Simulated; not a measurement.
{"material": "P-6m2 MoC(10-11) on C2/m Ta₂Te₃(20-1)", "family": "joints between two conductors", "design": {"substrate": "Ta2Te3", "film": "MoC", "fit": 1}, "method": "One abrupt interface between two stoichiometric slabs in vacuum, at 0 K, with the film strained to the substrate. Indices are on the axes of each space group's standard setting. Each crystal was relaxed beforehand in r²SCAN+rVV10 in VASP. The learned potential PET-MAD ranked its faces and endings, and with D3 chose the arrangement, and but for magnetic metals and some other magnets set the film's thinning and inner displacements and each slab's far face, which DFT holds as they are. r²SCAN+rVV10 in our DFT code (PAW, 480 eV, dipole correction) relaxed up to 6 Å on each side of the interface, and the same atoms of each slab alone, for up to three pairs of endings. The values are those of the pair with the highest work of separation less the cost of its two cuts, which is the potential's less what the bare slabs gain in DFT.", "check_against_measurements": {"summary": "The works were compared with published values for 30 pairs. The 6 pairs of solid elements, whose values rest on estimated surface energies, were 0.27 J/m² off (root mean square), but the 24 of a metal on a carbide, nitride or boride, mostly measured as liquid drops and then raised by 28% (the median by which the solid metals' calculated surface energies exceed their liquids' measured surface tensions), were 1.3 J/m² too high on average, and their differences hardly beat predicting none (1.15 against 1.26 J/m²). The work functions of 41 faces, nearly all of elements, were 0.31 eV off, and 0.11 eV too low on average. Works between other compounds, and the distance, are unchecked. About a fifth of the library was added after this comparison: most of its magnets, ordered alloys and semimetals, every crystal of over 24 atoms, and those with Pr, Nd or a noble gas.", "properties": {"work of separation": {"bar": "missed, with an error in a change of 1.18 J/m², against a bar of 0.45 and 1.44 for predicting no change", "least_change_taken_as_resolved": "1.45 J/m²"}, "contact potential": {"bar": "missed, with an error in a change of 0.41 eV, against a bar of 0.30 and 0.82 for predicting no change", "least_change_taken_as_resolved": "0.45 eV"}}}, "warnings": ["Nothing tests how far the two crystals would react in time, or whether this interface could be grown. Other faces, endings or oxygen contents can give very different values."], "substrate": {"formula": "Ta2Te3", "space_group": "C2/m", "lattice_lengths_A": [14.65, 3.519, 12.299], "face": "(20-1)", "cells_in_the_ending": 1, "outer_planes_before_relaxing": "Te, Te₂ at 0.8 Å, Ta at 1.9 Å, Ta at 2.3 Å", "on_the_relaxed_bare_face": "each element's outermost atom lies at a depth of 0.0 Å for Te and 2.0 Å for Ta", "bare_work_function_eV": 4.83}, "film": {"formula": "MoC", "space_group": "P-6m2", "lattice_lengths_A": [2.909, 2.909, 2.82], "face": "(10-11)", "cells_in_the_ending": 1, "outer_planes_before_relaxing": "Mo, C at 0.3 Å, Mo at 1.9 Å, C at 2.2 Å", "on_the_relaxed_bare_face": "each element's outermost atom lies at a depth of 0.0 Å for Mo and 0.2 Å for C", "note": "The lattice lengths are the unstrained crystal's, and the bare levels the strained film's.", "bare_work_function_eV": 4.05}, "fit": "10 cells of MoC(10-11) on 3 of Ta₂Te₃(20-1), with [2-753] along [010], in 108.4 Å² and 200 atoms; the film is strained by +1.5% and −2.9% in the plane and +0.3% along its normal", "values": {"work_of_separation_J_per_m2": 1.16, "shortest_distance_across_A": 2.71, "contact_potential_eV": -0.77}, "standard_errors": {}, "definitions": {"work_of_separation_J_per_m2": "The energy to part the interface into two relaxed slabs, with the film still strained.", "shortest_distance_across_A": "The shortest distance between an atom of the substrate and one of the film.", "contact_potential_eV": "The film's work function less the substrate's, on the bare faces that join."}, "search": ["the learned potential PET-MAD, with D3's dispersion, relaxed 32 placings, and has a work of separation of 1.42 J/m² for this one", "Ta₂Te₃ ends, before relaxing and in one cell of its face, in Te, Te₂ at 0.8 Å, Ta at 1.9 Å, Ta at 2.3 Å", "MoC ends, before relaxing and in one cell of its face, in Mo, C at 0.3 Å, Mo at 1.9 Å, C at 2.2 Å"], "other_endings": [], "bonding": "shortest distance across 2.71 Å (Mo–Te, the film's atom first); contacts within 1.17 times their covalent radii and 0.7 Å of both atoms' shortest: Mo–Te 10.1 per nm² at 2.71–3.35 Å", "structure": {"cell_A": [[-10.557, 0.0, 0.0], [-5.279, -10.27, 0.0], [0.0, 0.0, 40.32]], "symbols": "Te Te Te Ta Ta Ta Ta Te Te Te Te Te Te Ta Ta Ta Ta Te Te Te Te Te Te Ta Ta Ta Ta Te Te Te Te Te Te Ta Ta Ta Ta Te Te Te Te Te Te Ta Ta Ta Ta Te Te Te Te Te Te Ta Ta Ta Ta Te Te Te C Mo C Mo C Mo C Mo C Mo C Mo C Mo C Mo C Mo C Mo C Mo C Mo C Mo C Mo C Mo C Mo C Mo C Mo C Mo C Mo C Mo C Mo C Mo C Mo C Mo C Mo C Mo C Mo C Mo C Mo C Mo C Mo C Mo C Mo C Mo C Mo C Mo C Mo C Mo C Mo C Mo C Mo C Mo C Mo C Mo C Mo C Mo C Mo C Mo C Mo C Mo C Mo C Mo C Mo C Mo C Mo C Mo C Mo C Mo C Mo C Mo C Mo C Mo C Mo C Mo C Mo C Mo C Mo C Mo C Mo", "substrate_atoms": 60, "positions_from_the_learned_potential_A": [[-12.32, -3.47, 7.27], [-10.56, -0.18, 8.03], [-10.56, -7.05, 8.11], [-10.56, -4.42, 9.22], [-1.76, -1.87, 9.57], [-10.57, -9.2, 9.94], [-12.32, -6.64, 10.25], [-12.32, -4.03, 11.36], [-10.56, -0.62, 11.48], [-10.56, -7.57, 12.2], [-10.56, -3.09, 14.62], [-10.53, -10.05, 15.3], [-12.33, -6.61, 15.35], [-12.31, -3.97, 16.59], [-10.59, -1.45, 16.87], [-12.31, -8.81, 17.13], [-10.58, -6.09, 17.47], [-10.58, -3.52, 18.79], [-1.8, -0.07, 18.77], [-12.34, -7.21, 19.31], [-8.8, -3.47, 7.27], [-7.04, -0.18, 8.03], [-7.04, -7.05, 8.11], [-7.04, -4.42, 9.22], [-8.8, -1.87, 9.57], [-7.05, -9.2, 9.94], [-8.8, -6.64, 10.25], [-8.8, -4.03, 11.36], [-7.04, -0.62, 11.48], [-7.04, -7.57, 12.2], [-7.04, -3.09, 14.62], [-7.08, -10.02, 15.32], [-8.84, -6.59, 15.36], [-8.82, -3.96, 16.62], [-7.03, -1.46, 16.84], [-8.83, -8.74, 17.21], [-7.07, -6.13, 17.42], [-6.99, -3.58, 18.72], [-8.77, -0.21, 18.71], [-8.85, -7.02, 19.43], [-5.28, -3.47, 7.27], [-3.52, -0.18, 8.03], [-14.08, -7.05, 8.11], [-3.52, -4.42, 9.22], [-5.28, -1.87, 9.57], [-14.08, -9.2, 9.94], [-5.28, -6.64, 10.25], [-5.28, -4.03, 11.36], [-3.52, -0.62, 11.48], [-14.08, -7.57, 12.2], [-3.52, -3.09, 14.62], [-14.09, -10.06, 15.27], [-5.3, -6.6, 15.33], [-5.25, -3.99, 16.59], [-3.51, -1.46, 16.91], [-5.28, -8.77, 17.13], [-3.54, -6.15, 17.44], [-3.46, -3.63, 18.8], [-5.3, -0.18, 18.76], [-5.32, -7.13, 19.32], [-11.75, -3.9, 33.05], [-12.52, -5.89, 32.8], [-11.02, -5.86, 31.24], [-11.78, -3.81, 30.96], [-12.93, -4.78, 29.37], [-11.05, -5.79, 29.07], [-12.21, -6.75, 27.51], [-12.97, -4.69, 27.19], [-11.49, -4.62, 25.63], [-12.23, -6.67, 25.33], [-2.85, -3.51, 23.75], [-11.51, -4.56, 23.43], [-12.69, -5.51, 21.93], [-13.47, -7.56, 21.71], [-9.11, -6.99, 33.05], [-9.88, -8.97, 32.8], [-8.38, -8.94, 31.24], [-9.14, -6.89, 30.96], [-10.29, -7.87, 29.37], [-8.41, -8.87, 29.07], [-9.57, -9.83, 27.51], [-10.33, -7.77, 27.19], [-8.85, -7.71, 25.62], [-9.6, -9.75, 25.32], [-10.77, -6.61, 23.73], [-8.88, -7.66, 23.42], [-10.01, -8.65, 21.91], [-5.5, -0.38, 21.59], [-9.11, -2.88, 33.05], [-9.88, -4.86, 32.8], [-8.38, -4.83, 31.24], [-9.14, -2.78, 30.96], [-10.29, -3.76, 29.37], [-8.41, -4.76, 29.07], [-9.57, -5.72, 27.51], [-10.33, -3.66, 27.19], [-8.85, -3.6, 25.63], [-9.61, -5.64, 25.32], [-10.77, -2.5, 23.73], [-8.88, -3.52, 23.44], [-10.01, -4.53, 21.92], [-10.78, -6.53, 21.58], [-6.47, -10.07, 33.05], [-1.96, -1.78, 32.8], [-11.02, -1.75, 31.24], [-6.5, -9.97, 30.96], [-2.37, -0.68, 29.37], [-11.05, -1.68, 29.07], [-1.66, -2.64, 27.51], [-2.41, -0.58, 27.19], [-0.93, -0.52, 25.63], [-1.68, -2.56, 25.32], [-8.12, -9.7, 23.72], [-0.95, -0.47, 23.42], [-2.1, -1.47, 21.91], [-2.89, -3.47, 21.6], [-6.47, -5.96, 33.05], [-7.24, -7.94, 32.8], [-5.75, -7.91, 31.24], [-6.5, -5.86, 30.96], [-7.65, -6.84, 29.37], [-5.77, -7.85, 29.07], [-6.93, -8.8, 27.51], [-7.69, -6.74, 27.19], [-6.21, -6.68, 25.64], [-6.97, -8.73, 25.33], [-8.13, -5.58, 23.75], [-6.24, -6.62, 23.47], [-7.35, -7.62, 21.97], [-8.11, -9.64, 21.6], [-6.47, -1.85, 33.05], [-7.24, -3.83, 32.8], [-5.75, -3.81, 31.24], [-6.5, -1.75, 30.96], [-7.65, -2.73, 29.37], [-5.77, -3.74, 29.07], [-6.93, -4.69, 27.51], [-7.69, -2.64, 27.19], [-6.21, -2.56, 25.63], [-6.97, -4.6, 25.33], [-8.13, -1.46, 23.72], [-6.24, -2.48, 23.43], [-7.4, -3.47, 21.96], [-8.11, -5.49, 21.66], [-14.39, -9.04, 33.05], [-9.88, -0.75, 32.8], [-8.38, -0.73, 31.24], [-14.42, -8.94, 30.96], [-15.57, -9.92, 29.37], [-8.41, -0.66, 29.07], [-9.57, -1.61, 27.51], [-15.61, -9.82, 27.19], [-14.13, -9.76, 25.63], [-9.6, -1.53, 25.32], [-5.48, -8.66, 23.77], [-14.15, -9.7, 23.44], [-10.04, -0.4, 21.91], [-10.78, -2.46, 21.59], [-3.83, -4.93, 33.05], [-4.6, -6.91, 32.8], [-13.66, -6.89, 31.24], [-3.86, -4.83, 30.96], [-5.01, -5.81, 29.37], [-13.69, -6.82, 29.07], [-4.3, -7.78, 27.51], [-5.05, -5.72, 27.19], [-3.57, -5.65, 25.65], [-4.32, -7.69, 25.34], [-5.49, -4.54, 23.75], [-3.59, -5.56, 23.48], [-4.74, -6.54, 22.03], [-5.47, -8.62, 21.66], [-11.75, -8.01, 33.05], [-12.52, -9.99, 32.8], [-11.02, -9.97, 31.24], [-11.78, -7.91, 30.96], [-12.93, -8.89, 29.37], [-11.05, -9.9, 29.07], [-6.93, -0.59, 27.51], [-12.97, -8.8, 27.19], [-11.48, -8.74, 25.63], [-6.96, -0.5, 25.33], [-13.39, -7.63, 23.79], [-11.51, -8.67, 23.42], [-12.67, -9.65, 21.9], [-8.16, -1.39, 21.61], [-3.83, -0.82, 33.05], [-4.6, -2.81, 32.8], [-3.11, -2.78, 31.24], [-3.86, -0.72, 30.96], [-5.01, -1.7, 29.37], [-3.13, -2.71, 29.07], [-4.3, -3.67, 27.51], [-5.05, -1.61, 27.19], [-3.57, -1.54, 25.62], [-4.33, -3.57, 25.33], [-5.49, -0.43, 23.75], [-3.6, -1.48, 23.41], [-4.77, -2.43, 21.88], [-5.53, -4.48, 21.67]], "relaxed_positions_A": [[-12.32, -3.47, 7.27], [-10.56, -0.18, 8.03], [-10.56, -7.05, 8.11], [-10.56, -4.42, 9.22], [-1.76, -1.87, 9.57], [-10.57, -9.2, 9.94], [-12.32, -6.64, 10.25], [-12.32, -4.03, 11.36], [-10.56, -0.62, 11.48], [-10.56, -7.57, 12.2], [-10.56, -3.09, 14.62], [-10.51, -10.08, 15.31], [-12.3, -6.65, 15.39], [-12.3, -3.99, 16.59], [-10.59, -1.47, 16.89], [-12.29, -8.85, 17.14], [-10.56, -6.14, 17.51], [-10.57, -3.53, 18.78], [-1.79, -0.09, 18.81], [-12.31, -7.27, 19.33], [-8.8, -3.47, 7.27], [-7.04, -0.18, 8.03], [-7.04, -7.05, 8.11], [-7.04, -4.42, 9.22], [-8.8, -1.87, 9.57], [-7.05, -9.2, 9.94], [-8.8, -6.64, 10.25], [-8.8, -4.03, 11.36], [-7.04, -0.62, 11.48], [-7.04, -7.57, 12.2], [-7.04, -3.09, 14.62], [-7.06, -10.06, 15.34], [-8.82, -6.64, 15.4], [-8.82, -3.99, 16.6], [-7.01, -1.47, 16.86], [-8.81, -8.77, 17.23], [-7.06, -6.18, 17.48], [-7.01, -3.58, 18.71], [-8.77, -0.25, 18.73], [-8.81, -7.06, 19.49], [-5.28, -3.47, 7.27], [-3.52, -0.18, 8.03], [-14.08, -7.05, 8.11], [-3.52, -4.42, 9.22], [-5.28, -1.87, 9.57], [-14.08, -9.2, 9.94], [-5.28, -6.64, 10.25], [-5.28, -4.03, 11.36], [-3.52, -0.62, 11.48], [-14.08, -7.57, 12.2], [-3.52, -3.09, 14.62], [-14.08, -10.1, 15.29], [-5.29, -6.65, 15.38], [-5.24, -4.02, 16.59], [-3.5, -1.49, 16.92], [-5.27, -8.81, 17.16], [-3.51, -6.17, 17.47], [-3.48, -3.63, 18.78], [-5.28, -0.2, 18.77], [-5.27, -7.15, 19.34], [-11.79, -3.86, 33.11], [-12.56, -5.84, 32.86], [-11.06, -5.82, 31.3], [-11.82, -3.76, 31.02], [-12.97, -4.74, 29.43], [-11.09, -5.75, 29.13], [-12.25, -6.71, 27.57], [-13.01, -4.65, 27.26], [-11.51, -4.61, 25.67], [-12.26, -6.64, 25.38], [-2.86, -3.49, 23.79], [-11.53, -4.53, 23.49], [-12.69, -5.45, 21.94], [-13.52, -7.52, 21.74], [-9.15, -6.94, 33.11], [-9.92, -8.92, 32.86], [-8.42, -8.9, 31.3], [-9.18, -6.84, 31.02], [-10.33, -7.82, 29.43], [-8.45, -8.83, 29.13], [-9.61, -9.79, 27.57], [-10.37, -7.73, 27.26], [-8.87, -7.68, 25.66], [-9.63, -9.72, 25.37], [-10.78, -6.59, 23.75], [-8.89, -7.62, 23.45], [-10.03, -8.64, 21.95], [-5.52, -0.37, 21.64], [-9.15, -2.83, 33.11], [-9.92, -4.82, 32.86], [-8.42, -4.79, 31.3], [-9.18, -2.73, 31.02], [-10.33, -3.71, 29.43], [-8.45, -4.72, 29.13], [-9.61, -5.68, 27.57], [-10.37, -3.62, 27.26], [-8.88, -3.57, 25.68], [-9.62, -5.62, 25.37], [-10.79, -2.47, 23.77], [-8.9, -3.5, 23.5], [-10.04, -4.48, 21.94], [-10.79, -6.48, 21.64], [-6.51, -10.02, 33.11], [-2.0, -1.73, 32.86], [-11.06, -1.71, 31.3], [-6.54, -9.92, 31.02], [-2.41, -0.63, 29.43], [-11.09, -1.64, 29.13], [-1.7, -2.6, 27.57], [-2.45, -0.54, 27.26], [-0.96, -0.49, 25.68], [-1.71, -2.53, 25.38], [-8.14, -9.67, 23.75], [-0.98, -0.44, 23.49], [-2.14, -1.43, 21.96], [-2.88, -3.44, 21.65], [-6.51, -5.91, 33.11], [-7.28, -7.9, 32.86], [-5.78, -7.87, 31.3], [-6.54, -5.82, 31.02], [-7.69, -6.79, 29.43], [-5.81, -7.8, 29.13], [-6.97, -8.76, 27.57], [-7.73, -6.7, 27.26], [-6.24, -6.65, 25.68], [-6.99, -8.7, 25.37], [-8.15, -5.55, 23.76], [-6.25, -6.59, 23.49], [-7.35, -7.61, 21.97], [-8.13, -9.66, 21.63], [-6.51, -1.81, 33.11], [-7.28, -3.79, 32.86], [-5.78, -3.76, 31.3], [-6.54, -1.71, 31.02], [-7.69, -2.69, 29.43], [-5.81, -3.69, 29.13], [-6.97, -4.65, 27.57], [-7.73, -2.59, 27.26], [-6.24, -2.54, 25.68], [-6.99, -4.58, 25.38], [-8.15, -1.44, 23.77], [-6.26, -2.46, 23.5], [-7.43, -3.41, 21.97], [-8.12, -5.42, 21.69], [-14.43, -9.0, 33.11], [-9.92, -0.71, 32.86], [-8.42, -0.68, 31.3], [-14.46, -8.9, 31.02], [-15.61, -9.88, 29.43], [-8.45, -0.61, 29.13], [-9.61, -1.57, 27.57], [-15.65, -9.78, 27.26], [-14.15, -9.73, 25.68], [-9.63, -1.51, 25.38], [-5.49, -8.64, 23.79], [-14.17, -9.67, 23.5], [-10.07, -0.39, 21.94], [-10.81, -2.43, 21.65], [-3.87, -4.89, 33.11], [-4.64, -6.87, 32.86], [-13.7, -6.84, 31.3], [-3.9, -4.79, 31.02], [-5.05, -5.77, 29.43], [-13.73, -6.78, 29.13], [-4.33, -7.73, 27.57], [-5.09, -5.67, 27.26], [-3.6, -5.63, 25.69], [-4.35, -7.67, 25.39], [-5.51, -4.51, 23.78], [-3.6, -5.54, 23.53], [-4.76, -6.46, 22.05], [-5.48, -8.6, 21.68], [-11.79, -7.97, 33.11], [-12.56, -9.95, 32.86], [-11.06, -9.93, 31.3], [-11.82, -7.87, 31.02], [-12.97, -8.85, 29.43], [-11.09, -9.86, 29.13], [-6.97, -0.54, 27.57], [-13.01, -8.75, 27.26], [-11.51, -8.7, 25.66], [-6.99, -0.47, 25.38], [-13.41, -7.6, 23.8], [-11.53, -8.64, 23.46], [-12.7, -9.62, 21.94], [-8.18, -1.34, 21.63], [-3.87, -0.78, 33.11], [-4.64, -2.76, 32.86], [-3.15, -2.74, 31.3], [-3.9, -0.68, 31.02], [-5.05, -1.66, 29.43], [-3.17, -2.67, 29.13], [-4.33, -3.62, 27.57], [-5.09, -1.56, 27.26], [-3.6, -1.51, 25.68], [-4.34, -3.55, 25.38], [-5.51, -0.41, 23.78], [-3.61, -1.46, 23.48], [-4.78, -2.4, 21.95], [-5.54, -4.42, 21.7]], "largest_force_eV_per_A": 0.053}, "run_times": ["structure search with the learned potential PET-MAD and D3 (200 atoms): 210 s on 16 vCPUs (Intel Xeon).", "r²SCAN+rVV10 relaxation of a slab in our DFT code, 3 runs (60 to 200 atoms): 83 to 623 s each on 16 vCPUs (Intel Xeon).", "r²SCAN+rVV10 single point of a slab in our DFT code (200 atoms): 344 s on 60 vCPUs (Intel Xeon).", "r²SCAN+rVV10 single point of a slab in our DFT code, 2 runs (60 to 140 atoms): 103 to 185 s each on 16 vCPUs (Intel Xeon)."]}